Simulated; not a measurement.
{"step": "MoCp2Cl2* → Mo(cyclo[CCHCHCHCH])CpCl2* + H*", "covered_by": "Al*, 25 in the cell, or 14.3 a nm²", "abbreviations": {"Cp": "cyclopentadienyl, C5H5"}, "face": "Mo(110)", "about": "Part of a network of reactions for the thermal atomic layer deposition of Mo on itself. The slab was cut from the crystal at rev-vdW-DF2's lattice (a = 3.149 Å), and is 6.7 Å thick, with its lowest 50% of atoms held. In rev-vdW-DF2's tests of this slab with Cl, CO and an adatom, a finer k-mesh than the energies' moved an energy of adsorption by up to 0.03 eV (1.5%), a wider cell (where the site was the same) by 0.02 eV (0.8%), and more held layers by 0.02 eV (0.9%), where the percentages are of those energies' mean size. ", "method": "Plane-wave PAW DFT in our DFT code. rev-vdW-DF2 made the structures and vibrations, from starts that learned potentials proposed, and r²SCAN+rVV10, optB88-vdW and RPBE are single points on those structures. optB88-vdW is close kin to rev-vdW-DF2, so their agreement shows little. RPBE has no dispersion, so it binds large fragments too weakly, to the slab and to each other. A star marks what is adsorbed. Energies are electronic, with no zero-point energy unless they say so. PET-MAD ran with D3 dispersion. The slab is Mo100, with its lowest 50 atoms held, in a cell of 1.75 nm² by 30 Å, with a dipole correction. Its k-mesh is 2×2 shifted for structures and 3×3 for energies, which are extrapolated from a Gaussian smearing of 0.2 eV. Each energy had a search for lower electronic states. rev-vdW-DF2's also tested for a magnet, and the other methods have spin only where it found one. In a bond or a structure the slab's atoms are marked (s) and the layer's (l), and z is from the slab's highest atom under the layer alone. Atoms count as bonded within 1.22 times the sum of their covalent radii plus 0.1 Å, and hollows of different stacking aren't told apart. Wavenumbers are with the slab held still, so by the reduced mass the stretch of a bond to one of its atoms is too low, by up to about half where that atom is much the lighter. The layer is held still too, so the stretch of a heavy atom's bond to one of its light atoms can be several times too low. The layer serves as the surface. Its atoms stay near their places in the lowest arrangement found in which all touch the slab, and none of the slab's moves by over about 1.8 Å. Each energy is taken against that layer alone. Whatever the equation names is added to the whole layer. Whether such a layer would form, or last at a process's temperature, isn't tested here. Each reactant and product is at its lowest found, in a cell of its own with the whole layer. But MoCp2Cl2* was sought by landing the free molecule, so a lower form may lie behind a barrier. A path may pass through such a form, and the values still count from the given one.", "the_layer_alone_in_rev-vdW-DF2": {"copies_by_their_bonds": {"Al to 3 Mo": 25}, "contacts_of_bonding_length_between_copies": {"Al–Al": 75}}, "search": "The learned potential PET-MAD began 18 scans and 40 guesses with the bonds half made, and refined the lowest. DFT tried 2 of its lowest paths, and a lower one may exist. Moves between sites are taken to be faster than the step.", "known_errors": ["Against 15 barriers of small molecules on Ru, Rh, Ir and NiAl, derived from measurements (three are those of functionals that match molecular beams, one of them RPBE), the mean absolute error was 0.41 eV (46% of the mean size) in rev-vdW-DF2, 0.50 (55%) in r²SCAN+rVV10, 0.35 (39%) in optB88-vdW and 0.16 (18%) in RPBE. On average rev-vdW-DF2 put the 7 from the gas 0.56 eV (77%) too low, the 5 splittings on the surface 0.29 eV (31%) too low and the 3 recombinations 0.28 eV (22%) too high. In rev-vdW-DF2, 29 differences between them of over 0.2 eV (0.87 on average) were 58% off, and 86% had the right sign. So rev-vdW-DF2 missed our pass mark (0.2 eV and 25%, with differences under 50% off and 85% right in sign). RPBE met it. Trends between faces are barely tested. No measured case had a halogen, a precursor or a large ligand, or was on Mo or a silicide.", "In all 26 whole reactions that were checked against tabulated enthalpies (of metal halides, carbonyls and RuO₄), all four methods put the way from the gaseous precursor to the film too far uphill, by a mean 1.6 to 1.9 eV a molecule (47% to 57% of the mean size). Their spread doesn't show this error, and how it's shared among the steps is unknown.", "That check is of clean faces. Among spectators only two values were checked, water's binding among O on Ru and CO's barrier to burning among O on Rh (with 0.44 of a layer, against the measured 0.5), and the mean absolute error was 0.18 eV (20% of the mean size) in rev-vdW-DF2, 0.33 (37%) in r²SCAN+rVV10, 0.18 (21%) in optB88-vdW and 0.27 (30%) in RPBE. These are too few for a pass.", "A lower arrangement may exist. A fragment that is no step's reactant has seldom had such a start.", "Of 161 random states and tops on covered faces, a search twice as long from another seed found one lower by over 0.1 eV for 29 (18%), by 1.12 eV at most, and only a higher one for 25. It found one for 1 of the 2 that had none.", "In 14 random cases with no spin in the narrower cells, VASP's r²SCAN+rVV10 gave the saddles' heights over their two ends within 0.008 eV of this program's on average (1.0% of their mean size), and 0.04 eV at worst."], "outcome": "The top is a saddle that was converged on DFT's forces, with a negative curvature along its mode. DFT relaxations from its two sides gave the structures before and after it. Those could stop at 0.05 eV/Å, so either may be a shelf and no true minimum.", "top_above_the_reactants_eV": {"covered": {"rev-vdW-DF2": 0.53, "r²SCAN+rVV10": 0.44, "optB88-vdW": 0.58, "RPBE": 0.9, "range": "0.46 eV, 75% of their mean size (0.14 eV without RPBE)"}, "clean": {"rev-vdW-DF2": 0.02, "r²SCAN+rVV10": 0.02, "optB88-vdW": 0.03, "RPBE": 0.03}}, "top_above_the_free_molecule_eV": {"covered": {"rev-vdW-DF2": -1.02, "r²SCAN+rVV10": -1.29, "optB88-vdW": -1.06, "RPBE": 0.56, "range": "1.85 eV, 188% of their mean size (0.27 eV without RPBE)", "signs": "differ, but only by RPBE's"}, "clean": {"rev-vdW-DF2": -3.26, "r²SCAN+rVV10": -3.59, "optB88-vdW": -3.06, "RPBE": -0.89}}, "rise_of_the_top_from_the_clean_face_eV": {"rev-vdW-DF2": 2.24, "r²SCAN+rVV10": 2.3, "optB88-vdW": 2.01, "RPBE": 1.46, "range": "0.84 eV, 42% of their mean size (0.29 eV without RPBE)", "signs": "agree"}, "rates": {"about": "By transition-state theory, at kT/h over the highest in free energy of the top and the two sides, with no tunnelling, diffusion or count of equivalent paths. Where two fragments meet, a constant is per site, and is to be multiplied by both coverages. The adsorbate's atoms vibrate harmonically on a rigid slab, with imaginary modes and those under 50 cm⁻¹ raised to that, which understates the entropy of what is loosely bound. They leave out the layer's own vibrations and the entropy of its arrangements. The products apart have no energy here, so no rise to them is counted.", "°C": [200, 300, 400], "forward": {"rev-vdW-DF2_zero_point_change_to_the_top_eV": -0.17, "rev-vdW-DF2_prefactor_over_the_top_at_300_°C_per_s": "4.2e+11", "log10_rate_constant_per_s": {"rev-vdW-DF2": [7.8, 8.5, 9.0], "r²SCAN+rVV10": [8.8, 9.3, 9.7], "optB88-vdW": [7.3, 8.1, 8.7], "RPBE": [3.8, 5.2, 6.2], "range": [5.0, 4.1, 3.5], "range_without_RPBE": [1.5, 1.2, 1.0]}}, "from_the_gas": {"about": "Of an ideal gas that is trapped at every collision, and then either leaves or takes this step, on 15 sites a nm².", "collisions_per_site_and_s_at_10_Pa": [4700.0, 4300.0, 3900.0], "log10_chance_per_collision": {"rev-vdW-DF2": [0.0, 0.0, 0.0], "r²SCAN+rVV10": [0.0, 0.0, 0.0], "optB88-vdW": [0.0, 0.0, 0.0], "RPBE": [-9.6, -8.7, -8.1], "range": [9.6, 8.7, 8.1], "range_without_RPBE": [0.0, 0.0, 0.0]}}}, "in_rev-vdW-DF2": {"apart": {"MoCp2Cl2*": "Cl to 1 Al (×2)"}, "along_the_path": {"before": {"eV_against_the_top_on_the_structures_mesh": -0.01, "parting_C4–H5_Å": 1.22, "bonded": "C to 1 Al; Cl to 1 Al (×2)"}, "top": {"eV_against_the_top_on_the_structures_mesh": 0.0, "parting_C4–H5_Å": 1.33, "bonded": "C to 1 Al; H to 1 Al; Cl to 1 Al (×2)"}, "after": {"eV_against_the_top_on_the_structures_mesh": -0.75, "parting_C4–H5_Å": 2.63, "bonded": "C to 1 Al; H to 2 Al; Cl to 1 Al (×2)"}}, "at_the_top": {"bonds_to_the_slab_Å": {"C4–Al(l)": [2.06], "H5–Al(l)": [1.9], "Cl22–Al(l)": [2.3], "Cl23–Al(l)": [2.41]}, "own_bonds_Å": {"Mo1–C2": 2.34, "Mo1–C4": 2.68, "C2–C4": 1.48, "C4–H5": 1.33, "Mo1–C6": 2.35, "C4–C6": 1.49, "Mo1–C8": 2.28, "C6–C8": 1.42, "Mo1–C10": 2.28, "C2–C10": 1.42, "C8–C10": 1.43, "Mo1–C12": 2.36, "Mo1–C14": 2.25, "C12–C14": 1.44, "Mo1–C16": 2.22, "C14–C16": 1.44, "Mo1–C18": 2.31, "C16–C18": 1.44, "Mo1–C20": 2.42, "C12–C20": 1.41, "C18–C20": 1.42, "Mo1–Cl22": 2.58, "Mo1–Cl23": 2.54}, "bader_charge_e": -1.7, "bader_charges_e": {"Mo1": 1.33, "C2": -0.14, "C4": -0.57, "C6": -0.14, "C8": -0.13, "C10": -0.14, "C12": -0.11, "C14": -0.14, "C16": -0.13, "C18": -0.14, "C20": -0.08, "Cl22": -0.79, "Cl23": -0.73}, "work_function_eV": {"the_layer_alone": 4.58, "with_it": 3.46}, "wavenumbers_cm-1": "310i 36 46 52 57 79 87 117 148 162 173 188 201 221 242 249 306 313 324 362 376 432 578 581 584 722 764 769 777 791 800 813 821 825 841 849 885 889 902 918 978 992 1000 1025 1031 1039 1059 1066 1091 1103 1121 1245 1248 1334 1349 1355 1377 1389 1412 1415 3071 3104 3127 3137 3138 3141 3149 3152 3159", "structure_Å": "Mo1 0.00 0.00 6.09; C2 1.23 -1.68 5.02; H3 2.21 -1.44 4.60; C4 0.01 -1.94 4.24; H5 0.11 -3.17 3.72; C6 -0.99 -1.99 5.34; H7 -2.07 -2.09 5.19; C8 -0.34 -2.20 6.58; H9 -0.83 -2.47 7.51; C10 1.06 -1.99 6.39; H11 1.85 -2.08 7.14; C12 0.29 2.03 7.25; H13 0.83 2.87 6.81; C14 0.89 0.92 7.94; H15 1.93 0.83 8.24; C16 -0.19 0.05 8.30; H17 -0.10 -0.85 8.90; C18 -1.43 0.60 7.79; H19 -2.43 0.20 7.92; C20 -1.10 1.85 7.19; H21 -1.80 2.51 6.68; Cl22 -1.65 0.96 4.35; Cl23 1.64 1.27 4.61; Al(l) -0.22 -1.45 2.26; Al(l) 0.67 -4.14 2.18; Al(l) -1.22 1.18 2.10; Al(l) 1.63 1.13 2.21"}}, "notes": ["MoCp2Cl2* is bound differently on the clean face (Mo to 1 Mo; C to 2 Mo (×2); C to 1 Mo (×3); H to 1 Mo; Cl to 2 Mo; Cl to 1 Mo), so the two faces' values are of unlike states.", "MoCp2Cl2* is taken as it lands from the gas, with no full bond from its Mo to the slab. A form with one may be much lower, and may be the one in which it lands on another face.", "The two faces' tops are bound in unlike ways, so their difference includes a change of path."], "doubts": ["Some of these results are doubtful; see the notes after them."], "notes_on_the_results": {"doubts": ["In rev-vdW-DF2 1 of 5 starts of MoCp2Cl2* on the clean face didn't stay as they were. The lowest of those became Mo(cyclo[CCHCHCHCH])CpCl* + Cl* + H*, 3.15 eV below the given state, which may be short-lived.", "On PET-MAD 28 of 64 starts of MoCp2Cl2* on the clean face broke up, so it may split as it lands. Its state is only the lowest that stayed whole."]}, "run_times": ["a search for a fragment's layers with the learned potential PET-MAD (129 atoms): 884 s on 16 vCPUs (AMD EPYC).", "anneals by molecular dynamics, and relaxations with a learned potential, and not DFT (125 atoms): 42 s on one shared H100.", "relaxations with a learned potential, and not DFT (125 atoms): 1 s on one shared H100.", "rev-vdW-DF2 relaxation of a slab in our DFT code (125 atoms): 83 s on 16 vCPUs (AMD EPYC).", "rev-vdW-DF2 single point on a slab in our DFT code, with a search for lower electronic states, 2 runs (125 atoms): 73 to 883 s each on 16 vCPUs (AMD EPYC, Intel Xeon).", "a search for a fragment's poses with the learned potential PET-MAD (148 atoms): 1,071 s on 16 vCPUs (AMD EPYC).", "a search for a step's saddles with the learned potential PET-MAD (148 atoms): 1,303 s on 16 vCPUs (Intel Xeon).", "rev-vdW-DF2 search for a saddle and its ends in our DFT code, with the learned potential PET-MAD choosing the steps (148 atoms): 2,020 s on 16 vCPUs (AMD EPYC).", "a run of our DFT code that needed more memory, 2 runs (125 to 148 atoms): 418 to 840 s each on 16 vCPUs (Intel Xeon).", "rev-vdW-DF2 single point on a slab in our DFT code, with a search for lower electronic states, 2 runs (125 to 148 atoms): 356 to 373 s each on 32 vCPUs (AMD EPYC).", "r²SCAN+rVV10 single point on a slab in our DFT code, with a search for lower electronic states, 2 runs (125 to 148 atoms): 410 to 574 s each on 16 vCPUs (AMD EPYC).", "optB88-vdW single point on a slab in our DFT code, with a search for lower electronic states, 2 runs (125 to 148 atoms): 104 to 167 s each on 16 vCPUs (AMD EPYC).", "RPBE single point on a slab in our DFT code, with a search for lower electronic states, 2 runs (125 to 148 atoms): 164 to 327 s each on 16 vCPUs (Intel Xeon).", "rev-vdW-DF2 force constants of an adsorbate by finite differences in our DFT code, 4 runs (148 atoms): 1,965 to 2,303 s each on 16 vCPUs (AMD EPYC, Intel Xeon)."]}